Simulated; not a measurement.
{"formula": "Nb4W3Mo4", "space_group": "C2/m", "property": "Bader charges", "method": {"name": "r²SCAN, with Bader's analysis of the density", "program": "our DFT code", "known_error": "In our tests on over 100 crystals, our DFT code's and VASP's mean charges of an element differed by 0.01 e in the median, and by about 0.3 e at most, in perchlorates, where our DFT code's match a calculation with all the electrons."}, "notes": ["Sites are numbered by element in the order of the structure's list, and are given only where an element's atoms differ by 0.05 e or more.", "A Bader charge is not an oxidation state: in a salt it's usually smaller, and in an alloy it also counts how the atoms share the space.", "Our own script averages the atoms' charges, and gives any maximum of the density on a bond between two like atoms of a non-metal or metalloid to those atoms.", "Electrons between the atoms, as in an electride, count as an atom's unless the density has a maximum there.", "The values leave out spin–orbit coupling."], "values": {"mean_charges_e": {"Nb": 0.57, "W": -0.49, "Mo": -0.2}, "charges_of_unlike_sites_e": {"W1": -0.59, "W2": -0.45, "Mo1": -0.16, "Mo2": -0.24}, "mean_basin_volumes_Å3": {"Nb": 14.6, "W": 18.5, "Mo": 16.7}}, "structure": {"cell": {"a": 28.792, "b": 4.527, "c": 2.78, "beta": 93.64}, "sites": [["Nb", "4i", 0.1824, 0, 0.4599], ["Nb", "4i", 0.4539, 0, 0.6334], ["W", "2a", 0, 0, 0], ["W", "4i", 0.3632, 0, 0.9193], ["Mo", "4i", 0.0917, 0, 0.7291], ["Mo", "4i", 0.273, 0, 0.1786]], "relaxed_in": "r²SCAN", "starting_structure": "a calculated one from the Alexandria database"}, "ground_state": {"method": "r²SCAN", "program": "our DFT code", "energy_above_hull_meV_per_atom": 41, "magnetic_order": "none"}, "run_times": {"this_property": ["Our DFT code, r²SCAN single point with Bader charges (11 atoms, 504 k-points): 23 s on 16 vCPUs (Intel Xeon)."]}}